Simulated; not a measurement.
{"series": "Core levels of the products of the adsorption of trimethylsilyl compounds, Me3SiX, on bare cubic TaN(100), distorted", "what_changes": "the group X", "about": "These values are gathered from the members' own records, and the series may have further members that aren't given here. A pair of members is compared in the methods that have both. The methods disagree on it if two put it in opposite orders, each by more than any stated margin, and it's otherwise too close to tell if one is within that margin. Signs are counted likewise. A percentage is null where the mean size is within the margin. Agreement between methods doesn't show that they're right.", "quantities": [{"quantity": "Si 2p3/2 binding energy from the Fermi level, in eV", "methods_and_checks": ["Plane-wave PAW DFT in VASP 6.6.1, as the difference of total energies with and without a core hole, corrected on a surface for the hole's periodic images. Each functional takes the same structure, which r²SCAN+rVV10 in our DFT code relaxed, mostly from a learned potential's proposal. Each element's binding energies are tied to one measured line, so the functionals' agreement on their size shows little, and it's their changes between members that test them. The runs have a frozen core, and on our test molecules r²SCAN's 2p shifts of Al, Si, P and S were on average 6 to 7% larger than all-electron PySCF's, by up to 0.6 eV, and some metals' were off by as large a share or more. A small shift whose initial- and final-state parts nearly cancel can be off by a larger one. A member with unlike atoms of an element gives the sort that its note names. Unless the quantity names an element, that atom can be of another element from one member to the next, as the one that binds comes first. Outside metals each face has its own zero, its vacuum level, so a change of binding energy between faces includes that of their potentials, and spectra wouldn't show it as it stands. Members can differ in their site and coverage, and their own records have the known errors."], "members": [{"member": "SiHMe3", "note": "2p3/2 of Si in C3H9Si, bonded to 3 C, and to N of the surface; its own record has a doubt; its sort is unchecked against measurements. Here the slab is probably too thin or too distorted, so Ta's lines may be off by 0.8 eV, which can be most of a shift, and others are less sure.", "r²SCAN": 101.38, "RPBE": 101.31, "PBEsol": 101.22}, {"member": "SiMe3Cl", "note": "2p3/2 of Si in C3H9Si, bonded to 3 C, and to Ta of the surface; its own record has a doubt; its sort is unchecked against measurements. Here the slab is probably too thin or too distorted, so Ta's lines may be off by 0.8 eV, which can be most of a shift, and others are less sure.", "r²SCAN": 99.41, "RPBE": 99.43, "PBEsol": 99.4}, {"member": "SiMe3(OMe)", "note": "2p3/2 of Si in C3H9Si, bonded to 3 C, and to N of the surface; its own record has a doubt; its sort is unchecked against measurements. Here the slab is probably too thin or too distorted, so Ta's lines may be off by 0.8 eV, which can be most of a shift, and others are less sure.", "r²SCAN": 101.4, "RPBE": 101.34, "PBEsol": 101.24}, {"member": "SiMe3(NMe2)", "note": "2p3/2 of Si in C3H9Si, bonded to 3 C, and to N of the surface; its own record has a doubt; its sort is unchecked against measurements. Here the slab is probably too thin or too distorted, so Ta's lines may be off by 0.8 eV, which can be most of a shift, and others are less sure.", "r²SCAN": 101.45, "RPBE": 101.37, "PBEsol": 101.29}, {"member": "SiMe3(NHSiMe3)", "note": "2p3/2 of Si in C3H9Si, bonded to 3 C, and to Ta of the surface; its own record has a doubt; its sort is unchecked against measurements. Here the slab is probably too thin or too distorted, so Ta's lines may be off by 0.8 eV, which can be most of a shift, and others are less sure.", "r²SCAN": 99.68, "RPBE": 99.68, "PBEsol": 99.67}], "agreement": {"margin": 0.1, "all methods": {"on_each_member's_sign": {"agree": 5, "disagree": 0}, "on_each_pair's_order": {"agree": 7, "disagree": 0, "too_close_to_tell": 3}}, "RPBE against r²SCAN": {"on_each_member's_sign": {"agree": 5, "disagree": 0}, "on_each_pair's_order": {"agree": 7, "disagree": 0, "too_close_to_tell": 3}, "mean_difference": -0.038, "mean_absolute_difference_as_percent_of_the_mean_size": 0.0, "mean_absolute_difference_in_changes_between_members_as_percent_of_their_mean_size": 4.7}, "PBEsol against r²SCAN": {"on_each_member's_sign": {"agree": 5, "disagree": 0}, "on_each_pair's_order": {"agree": 7, "disagree": 0, "too_close_to_tell": 3}, "mean_difference": -0.1, "mean_absolute_difference_as_percent_of_the_mean_size": 0.1, "mean_absolute_difference_in_changes_between_members_as_percent_of_their_mean_size": 7.8}}}, {"quantity": "shift of the named atom's line from the free molecule's, in eV", "methods_and_checks": ["Plane-wave PAW DFT in VASP 6.6.1, as the difference of total energies with and without a core hole, corrected on a surface for the hole's periodic images. Each functional takes the same structure, which r²SCAN+rVV10 in our DFT code relaxed, mostly from a learned potential's proposal. Each element's binding energies are tied to one measured line, so the functionals' agreement on their size shows little, and it's their changes between members that test them. The runs have a frozen core, and on our test molecules r²SCAN's 2p shifts of Al, Si, P and S were on average 6 to 7% larger than all-electron PySCF's, by up to 0.6 eV, and some metals' were off by as large a share or more. A small shift whose initial- and final-state parts nearly cancel can be off by a larger one. A member with unlike atoms of an element gives the sort that its note names. Unless the quantity names an element, that atom can be of another element from one member to the next, as the one that binds comes first. Outside metals each face has its own zero, its vacuum level, so a change of binding energy between faces includes that of their potentials, and spectra wouldn't show it as it stands. Members can differ in their site and coverage, and their own records have the known errors."], "members": [{"member": "SiHMe3", "note": "2p3/2 of Si in C3H9Si, bonded to 3 C, and to N of the surface; counted from free SiHMe3's Si bonded to H and 3 C; its own record has a doubt; its sort is unchecked against measurements. Here the slab is probably too thin or too distorted, so Ta's lines may be off by 0.8 eV, which can be most of a shift, and others are less sure.", "r²SCAN": -1.31, "RPBE": -1.43, "PBEsol": -1.29}, {"member": "SiMe3Cl", "note": "2p3/2 of Si in C3H9Si, bonded to 3 C, and to Ta of the surface; counted from free SiMe3Cl's Si bonded to 3 C and Cl; its own record has a doubt; its sort is unchecked against measurements. Here the slab is probably too thin or too distorted, so Ta's lines may be off by 0.8 eV, which can be most of a shift, and others are less sure.", "r²SCAN": -4.23, "RPBE": -4.2, "PBEsol": -4.0}, {"member": "SiMe3(OMe)", "note": "2p3/2 of Si in C3H9Si, bonded to 3 C, and to N of the surface; counted from free SiMe3(OMe)'s Si bonded to O and 3 C; its own record has a doubt; its sort is unchecked against measurements. Here the slab is probably too thin or too distorted, so Ta's lines may be off by 0.8 eV, which can be most of a shift, and others are less sure.", "r²SCAN": -1.63, "RPBE": -1.71, "PBEsol": -1.58}, {"member": "SiMe3(NMe2)", "note": "2p3/2 of Si in C3H9Si, bonded to 3 C, and to N of the surface; counted from free SiMe3(NMe2)'s Si bonded to N and 3 C; its own record has a doubt; its sort is unchecked against measurements. Here the slab is probably too thin or too distorted, so Ta's lines may be off by 0.8 eV, which can be most of a shift, and others are less sure.", "r²SCAN": -1.13, "RPBE": -1.23, "PBEsol": -1.08}, {"member": "SiMe3(NHSiMe3)", "note": "2p3/2 of Si in C3H9Si, bonded to 3 C, and to Ta of the surface; counted from free SiMe3(NHSiMe3)'s Si bonded to N and 3 C; its own record has a doubt; its sort is unchecked against measurements. Here the slab is probably too thin or too distorted, so Ta's lines may be off by 0.8 eV, which can be most of a shift, and others are less sure.", "r²SCAN": -2.94, "RPBE": -2.94, "PBEsol": -2.73}], "agreement": {"margin": 0.1, "all methods": {"on_each_member's_sign": {"agree": 5, "disagree": 0}, "on_each_pair's_order": {"agree": 10, "disagree": 0}}, "RPBE against r²SCAN": {"on_each_member's_sign": {"agree": 5, "disagree": 0}, "on_each_pair's_order": {"agree": 10, "disagree": 0}, "mean_difference": -0.054, "mean_absolute_difference_as_percent_of_the_mean_size": 2.9, "mean_absolute_difference_in_changes_between_members_as_percent_of_their_mean_size": 5.1}, "PBEsol against r²SCAN": {"on_each_member's_sign": {"agree": 5, "disagree": 0}, "on_each_pair's_order": {"agree": 10, "disagree": 0}, "mean_difference": 0.112, "mean_absolute_difference_as_percent_of_the_mean_size": 5.0, "mean_absolute_difference_in_changes_between_members_as_percent_of_their_mean_size": 7.4}}}, {"quantity": "C 1s binding energy from the Fermi level, in eV", "methods_and_checks": ["Plane-wave PAW DFT in VASP 6.6.1, as the difference of total energies with and without a core hole, corrected on a surface for the hole's periodic images. Each functional takes the same structure, which r²SCAN+rVV10 in our DFT code relaxed, mostly from a learned potential's proposal. Each element's binding energies are tied to one measured line, so the functionals' agreement on their size shows little, and it's their changes between members that test them. The runs have a frozen core, and on our test molecules r²SCAN's 2p shifts of Al, Si, P and S were on average 6 to 7% larger than all-electron PySCF's, by up to 0.6 eV, and some metals' were off by as large a share or more. A small shift whose initial- and final-state parts nearly cancel can be off by a larger one. A member with unlike atoms of an element gives the sort that its note names. Unless the quantity names an element, that atom can be of another element from one member to the next, as the one that binds comes first. Outside metals each face has its own zero, its vacuum level, so a change of binding energy between faces includes that of their potentials, and spectra wouldn't show it as it stands. Members can differ in their site and coverage, and their own records have the known errors."], "members": [{"member": "SiHMe3", "note": "1s of C in C3H9Si, bonded to 3 H and Si; its own record has a doubt; its sort is unchecked against measurements. Here the slab is probably too thin or too distorted, so Ta's lines may be off by 0.8 eV, which can be most of a shift, and others are less sure.", "r²SCAN": 285.08, "RPBE": 285.02, "PBEsol": 284.9}, {"member": "SiMe3Cl", "note": "1s of C in C3H9Si, bonded to 3 H and Si; the mean of 2 at 284.15 and 1 at 284.39 in r²SCAN; its own record has a doubt; its sort is unchecked against measurements. Here the slab is probably too thin or too distorted, so Ta's lines may be off by 0.8 eV, which can be most of a shift, and others are less sure.", "r²SCAN": 284.23, "RPBE": 284.22, "PBEsol": 284.12}, {"member": "SiMe3(OMe)", "note": "1s of C in C3H9Si, bonded to 3 H and Si; its own record has a doubt; its sort is unchecked against measurements. Here the slab is probably too thin or too distorted, so Ta's lines may be off by 0.8 eV, which can be most of a shift, and others are less sure.", "r²SCAN": 285.13, "RPBE": 285.06, "PBEsol": 284.95}, {"member": "SiMe3(NMe2)", "note": "1s of C in C2H6N, bonded to 3 H and N; its own record has a doubt; its sort is unchecked against measurements. Here the slab is probably too thin or too distorted, so Ta's lines may be off by 0.8 eV, which can be most of a shift, and others are less sure.", "r²SCAN": 285.99, "RPBE": 285.89, "PBEsol": 285.8}, {"member": "SiMe3(NHSiMe3)", "note": "1s of C in C3H10NSi, bonded to 3 H and Si, and to Ta of the surface; its own record has a doubt; its sort is unchecked against measurements. Here the slab is probably too thin or too distorted, so Ta's lines may be off by 0.8 eV, which can be most of a shift, and others are less sure.", "r²SCAN": 284.92, "RPBE": 284.85, "PBEsol": 284.77}], "agreement": {"margin": 0.1, "all methods": {"on_each_member's_sign": {"agree": 5, "disagree": 0}, "on_each_pair's_order": {"agree": 9, "disagree": 0, "too_close_to_tell": 1}}, "RPBE against r²SCAN": {"on_each_member's_sign": {"agree": 5, "disagree": 0}, "on_each_pair's_order": {"agree": 9, "disagree": 0, "too_close_to_tell": 1}, "mean_difference": -0.062, "mean_absolute_difference_as_percent_of_the_mean_size": 0.0, "mean_absolute_difference_in_changes_between_members_as_percent_of_their_mean_size": 5.1}, "PBEsol against r²SCAN": {"on_each_member's_sign": {"agree": 5, "disagree": 0}, "on_each_pair's_order": {"agree": 9, "disagree": 0, "too_close_to_tell": 1}, "mean_difference": -0.162, "mean_absolute_difference_as_percent_of_the_mean_size": 0.1, "mean_absolute_difference_in_changes_between_members_as_percent_of_their_mean_size": 5.1}}}, {"quantity": "shift from the substrate's own line, of a surface atom that the species has changed, in eV", "methods_and_checks": ["Plane-wave PAW DFT in VASP 6.6.1, as the difference of total energies with and without a core hole, corrected on a surface for the hole's periodic images. Each functional takes the same structure, which r²SCAN+rVV10 in our DFT code relaxed, mostly from a learned potential's proposal. Each element's binding energies are tied to one measured line, so the functionals' agreement on their size shows little, and it's their changes between members that test them. The runs have a frozen core, and on our test molecules r²SCAN's 2p shifts of Al, Si, P and S were on average 6 to 7% larger than all-electron PySCF's, by up to 0.6 eV, and some metals' were off by as large a share or more. A small shift whose initial- and final-state parts nearly cancel can be off by a larger one. A member with unlike atoms of an element gives the sort that its note names. Unless the quantity names an element, that atom can be of another element from one member to the next, as the one that binds comes first. Outside metals each face has its own zero, its vacuum level, so a change of binding energy between faces includes that of their potentials, and spectra wouldn't show it as it stands. Members can differ in their site and coverage, and their own records have the known errors."], "members": [{"member": "SiHMe3", "note": "1s of surface N bonded to 4 Ta, and to Si of the species; its own record has a doubt; its sort is unchecked against measurements. Here the slab is probably too thin or too distorted, so Ta's lines may be off by 0.8 eV, which can be most of a shift, and others are less sure.", "r²SCAN": -0.32, "RPBE": -0.31, "PBEsol": -0.35}, {"member": "SiMe3Cl", "note": "4f7/2 of surface Ta bonded to 5 N, and to Cl of the species; its own record has a doubt; its sort is unchecked against measurements. Here the slab is probably too thin or too distorted, so Ta's lines may be off by 0.8 eV, which can be most of a shift, and others are less sure.", "r²SCAN": 0.03, "RPBE": -0.02, "PBEsol": -0.04}, {"member": "SiMe3(OMe)", "note": "4f7/2 of surface Ta bonded to 5 N, and to O of the species; its own record has a doubt; its sort is unchecked against measurements. Here the slab is probably too thin or too distorted, so Ta's lines may be off by 0.8 eV, which can be most of a shift, and others are less sure.", "r²SCAN": 0.24, "RPBE": 0.14, "PBEsol": 0.11}, {"member": "SiMe3(NMe2)", "note": "4f7/2 of surface Ta bonded to 5 N, and to N of the species; its own record has a doubt; its sort is unchecked against measurements. Here the slab is probably too thin or too distorted, so Ta's lines may be off by 0.8 eV, which can be most of a shift, and others are less sure.", "r²SCAN": -0.15, "RPBE": -0.2, "PBEsol": -0.22}, {"member": "SiMe3(NHSiMe3)", "note": "4f7/2 of surface Ta bonded to 5 N, and to N of the species; its own record has a doubt; its sort is unchecked against measurements. Here the slab is probably too thin or too distorted, so Ta's lines may be off by 0.8 eV, which can be most of a shift, and others are less sure.", "r²SCAN": 0.09, "RPBE": 0.01, "PBEsol": -0.01}], "agreement": {"margin": 0.1, "all methods": {"on_each_member's_sign": {"agree": 3, "disagree": 0, "too_close_to_tell": 2}, "on_each_pair's_order": {"agree": 9, "disagree": 0, "too_close_to_tell": 1}}, "RPBE against r²SCAN": {"on_each_member's_sign": {"agree": 3, "disagree": 0, "too_close_to_tell": 2}, "on_each_pair's_order": {"agree": 9, "disagree": 0, "too_close_to_tell": 1}, "mean_difference": -0.054, "mean_absolute_difference_as_percent_of_the_mean_size": 34.9, "mean_absolute_difference_in_changes_between_members_as_percent_of_their_mean_size": 18.4}, "PBEsol against r²SCAN": {"on_each_member's_sign": {"agree": 3, "disagree": 0, "too_close_to_tell": 2}, "on_each_pair's_order": {"agree": 9, "disagree": 0, "too_close_to_tell": 1}, "mean_difference": -0.08, "mean_absolute_difference_as_percent_of_the_mean_size": 48.2, "mean_absolute_difference_in_changes_between_members_as_percent_of_their_mean_size": 16.9}}}, {"quantity": "N 1s binding energy from the Fermi level, in eV", "methods_and_checks": ["Plane-wave PAW DFT in VASP 6.6.1, as the difference of total energies with and without a core hole, corrected on a surface for the hole's periodic images. Each functional takes the same structure, which r²SCAN+rVV10 in our DFT code relaxed, mostly from a learned potential's proposal. Each element's binding energies are tied to one measured line, so the functionals' agreement on their size shows little, and it's their changes between members that test them. The runs have a frozen core, and on our test molecules r²SCAN's 2p shifts of Al, Si, P and S were on average 6 to 7% larger than all-electron PySCF's, by up to 0.6 eV, and some metals' were off by as large a share or more. A small shift whose initial- and final-state parts nearly cancel can be off by a larger one. A member with unlike atoms of an element gives the sort that its note names. Unless the quantity names an element, that atom can be of another element from one member to the next, as the one that binds comes first. Outside metals each face has its own zero, its vacuum level, so a change of binding energy between faces includes that of their potentials, and spectra wouldn't show it as it stands. Members can differ in their site and coverage, and their own records have the known errors."], "members": [{"member": "SiMe3(NMe2)", "note": "1s of N in C2H6N, bonded to 2 C, and to Ta of the surface; its own record has a doubt; its sort is unchecked against measurements. Here the slab is probably too thin or too distorted, so Ta's lines may be off by 0.8 eV, which can be most of a shift, and others are less sure.", "r²SCAN": 398.15, "RPBE": 398.11, "PBEsol": 398.21}, {"member": "SiMe3(NHSiMe3)", "note": "1s of N in C3H10NSi, bonded to H and Si, and to Ta of the surface; its own record has a doubt; its sort is unchecked against measurements. Here the slab is probably too thin or too distorted, so Ta's lines may be off by 0.8 eV, which can be most of a shift, and others are less sure.", "r²SCAN": 397.29, "RPBE": 397.26, "PBEsol": 397.32}], "agreement": {"margin": 0.1, "all methods": {"on_each_member's_sign": {"agree": 2, "disagree": 0}, "on_each_pair's_order": {"agree": 1, "disagree": 0}}, "RPBE against r²SCAN": {"on_each_member's_sign": {"agree": 2, "disagree": 0}, "on_each_pair's_order": {"agree": 1, "disagree": 0}, "mean_difference": -0.035, "mean_absolute_difference_as_percent_of_the_mean_size": 0.0, "mean_absolute_difference_in_changes_between_members_as_percent_of_their_mean_size": 1.2}, "PBEsol against r²SCAN": {"on_each_member's_sign": {"agree": 2, "disagree": 0}, "on_each_pair's_order": {"agree": 1, "disagree": 0}, "mean_difference": 0.045, "mean_absolute_difference_as_percent_of_the_mean_size": 0.0, "mean_absolute_difference_in_changes_between_members_as_percent_of_their_mean_size": 3.5}}}]}